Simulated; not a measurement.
{"formula": "La2Ni4AlSn3", "space_group": "P-4m2", "property": "Mössbauer parameters", "of": {"nucleus": "119Sn"}, "method": {"name": "r²SCAN", "program": "dft", "known_error": "In our tests its isomer shifts missed 27 measured ones by 0.12 mm/s on average, and its splittings were typically a quarter off, and too large for tin(II)."}, "notes": ["The parameters are for atoms at rest. Velocities are for the γ ray of 23.87 keV. The splitting has the sign of eQVzz, for the excited level's tabulated quadrupole moment Q of −132 mb (Stone, IAEA, INDC(NDS)-0833, 2021). A site's number counts its element's sites in the structure's order.", "The isomer shift is against CaSnO₃ or SnO₂, from the density at the nucleus by a straight line that is fitted to the measured shifts of 27 sites. How well it ranks similar crystals hasn't been tested.", "Spin–orbit coupling is left out, which can move the gradients at and beside Sn. In our tests it moved some heavy elements' by next to nothing, and Bi's in Bi₂Se₃ by over half."], "structure": {"cell": {"a": 4.389, "c": 10.207}, "sites": [["La", "2g", 0, 0.5, 0.2469], ["Ni", "1a", 0, 0, 0], ["Ni", "1b", 0.5, 0.5, 0], ["Ni", "2g", 0, 0.5, 0.6243], ["Al", "1c", 0.5, 0.5, 0.5], ["Sn", "1d", 0, 0, 0.5], ["Sn", "2g", 0, 0.5, 0.8736]], "relaxed_in": "r²SCAN", "starting_structure": "a calculated one from the Alexandria database"}, "values": {"sites": {"Sn1": {"isomer_shift_mm_per_s": 1.61, "quadrupole_splitting_mm_per_s": 0.64, "Vzz_1e21_V_per_m2": -7.72, "asymmetry": 0, "Vzz_axis": "along c"}, "Sn2": {"isomer_shift_mm_per_s": 1.71, "quadrupole_splitting_mm_per_s": -0.15, "Vzz_1e21_V_per_m2": 1.76, "asymmetry": 0.11, "Vzz_axis": "along c (towards a neighbouring Ni)"}}, "mean_isomer_shift_mm_per_s": 1.68}, "ground_state": {"method": "r²SCAN", "program": "dft", "energy_above_hull_meV_per_atom": 63, "magnetic_order": "none"}, "notes_on_the_results": {"notes": ["By Löwdin's projections, Sn1's valence shell holds 1.32 s and 2.97 p electrons, of which the p orbital along the axis of Vzz holds 1.07 electrons, and the two across it 0.95 each on average; Sn2's valence shell holds 1.41 s and 3.11 p electrons, of which the p orbital along the axis of Vzz holds 1.02 electrons, and the two across it 1.05 each on average. These counts move charge from anions to cations, so they compare only between sites with like neighbours, and to about 0.03 electron. In our tests an imbalance of under 0.2 electron followed the gradient poorly. In a few test crystals an s electron was worth about +3.6 mm/s of shift, and a p electron −0.4."]}, "run_times": {"this_property": ["r²SCAN single point with electric field gradients, 2 runs (10 atoms): 29 s (968 k-points) and 47 s (2,028 k-points) on 16 vCPUs (AMD EPYC).", "r²SCAN single point (10 atoms, 432 k-points): 54 s on 4 vCPUs (AMD EPYC).", "Together these used 24 vCPU-minutes."]}}